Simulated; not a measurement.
{"formula": "Fr2LiCr3F12", "space_group": "R-3m", "property": "a calculation that gave no result", "of": {"calculation": "magnetocrystalline anisotropy", "settings": {"functional": "r2SCAN", "self-consistent": false}}, "method": {"name": "magnetocrystalline anisotropy, for the crystal as relaxed in r²SCAN+U (U = 1 eV on Cr)", "program": "dft"}, "notes": ["The remaining notes are on the crystal's structure and ground state.", "Nearly all the compounds of Fr from which the hull is built are copies of like elements' compounds, so a missing competing phase is likelier than usual.", "In our tests on five chlorides and bromides, the gap in r²SCAN with a U was up to 1.5 eV too narrow. We have tested no fluoride, whose gap may be several eV too narrow.", "r²SCAN+U can choose the wrong magnetic order, or give one to a crystal that really has none."], "caution": "The crystal's structure or ground state is in some doubt; see the notes after the results.", "structure": {"cell": {"a": 7.258, "c": 17.973}, "sites": [["Fr", "6c", 0, 0, 0.37], ["Li", "3a", 0, 0, 0], ["Cr", "9d", 0.5, 0, 0.5], ["F", "18h", 0.1282, 0.8718, 0.1866], ["F", "18h", 0.1333, 0.8667, 0.9347]], "relaxed_in": "r²SCAN+U (U = 1 eV on Cr)", "starting_structure": "a guess, made by putting other elements into another crystal's structure, with its cell estimated from like compounds, by learned potentials and a fit to DFT's volumes"}, "ground_state": {"method": "r²SCAN+U", "program": "dft", "energy_above_hull_meV_per_atom": 0, "magnetic_order": "ferromagnetic", "kind_of_order_is_decided_in_this_method": false}, "notes_on_the_results": {"notes": ["The anisotropy is not settled, since spin–orbit coupling cants the spins or mixes the levels too strongly for second variation to hold. Second variation gives K = −3.60 MJ/m³, which isn't given as a value. Spin–orbit coupling is added to the collinear state by second variation. In r²SCAN the spin moments within atomic spheres are Cr 2.36, F2 0.03 μB. This calculation leaves out the U, so its moments and gap differ from the ground state's. The net spin moment gives μ₀M = 0.38 T. Without spin–orbit coupling, and on a rough k-mesh, the gap is about 2.5 eV. The finest k-mesh has 400 points, with 153 empty bands and a smearing of 0.05 eV.", "The remaining notes are on the crystal's structure and ground state.", "The magnetic order is undecided, since the lowest states are too close to rank with confidence."]}, "run_times": {"this_calculation": ["r²SCAN single point with force-theorem magnetic anisotropy (18 atoms, 50 k-points, spin-polarised): 85 s on 4 vCPUs (Intel Xeon).", "r²SCAN single point with force-theorem magnetic anisotropy (18 atoms, 50 k-points, 400-point k-mesh for the non-self-consistent bands, spin-polarised): 93 s on 16 vCPUs (Intel Xeon).", "pymatgen, Ewald sums of magnetic dipoles: 1 s on 4 vCPUs (AMD EPYC).", "Together these used 31 vCPU-minutes."]}}